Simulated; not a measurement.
{"property": "XPS core-level shifts at a defect", "host": "bixbyite Y₂O₃", "formula": "Y2O3", "space_group": "Ia-3", "defect": "Si on a site of Y next to Zr on a site of Y", "symbol": "Si_Y–Zr_Y(0)", "charge": 0, "series": ["Core-level shifts of Si in bixbyite Y₂O₃", "Core-level shifts of Zr in bixbyite Y₂O₃", "Core-level shifts of the host's atoms around a guest on a site of Y next to Zr on a site of Y in bixbyite Y₂O₃"], "method": "Every value is calculated by DFT, and not measured, in the plane-wave PAW program VASP 6.6.1. The cell has 160 sites, on a lattice from r²SCAN in our DFT code, with one mean-value k-point, a cutoff of 410 eV and the PAW files O, Si_GW, Y_sv and Zr_sv. The start is the lowest state of this charge in an earlier search of many sites, shapes and spins, in r²SCAN and HSE06. Its relaxation is in the meta-GGA r²SCAN, as a closed shell. That state's bonds, charges and core levels are used to choose at most three atoms, within 5.5 Å of the defect. On that structure, r²SCAN, the screened hybrid HSE06 and the GGA PBEsol give each one's binding energy as the difference of two total energies (ΔSCF), without and with a whole core hole. Its electron leaves the cell, the valence electrons relax, and the atoms and the other core electrons are held. The hole has no spin, and there is no spin–orbit coupling. Such an energy holds a constant of the PAW file, so only its shift is given, from a reference in the same supercell. Our own code aligns each cell with the perfect one by its far atoms' core levels, and takes out the potential of a charged defect's images, as Kumagai and Oba's point charges (Phys. Rev. B 89, 195205) in the crystal's calculated static permittivity. Bader charges are from critic2, with the smooth valence density summed in the whole density's basins, so they can differ from all-electron ones. The warm-ups start from neutral atoms' density, which in a charged cell draws a harmless warning from VASP's mixer (BRMIX).", "definitions": "A positive shift is to a higher binding energy. It's that between two peaks of one sample, with one Fermi level, in the limit of few defects. A defect that moves the Fermi level also moves all the peaks together, which isn't counted. A charged defect's own potential is counted, with no screening by free carriers or by a nearby defect of the other sign. The initial-state part is from the Kohn–Sham core level in the ground state, and the screening part is the rest, which is negative where the electrons screen the hole better than at the reference. The final state is the one that an SCF with a closed shell reached, and there are no satellites, widths or intensities. Few atoms lie beside a dilute defect, so a shift doesn't show that its peak could be seen. A small v is a vacancy.", "lab_check": "This method missed its lab check, whose mark was a mean miss of 25%. On 36 shifts of a host's atom with one or two known bonds changed, r²SCAN's mean miss was 0.63 eV, or 56% of the measured shifts' mean size (59% in HSE06 and 52% in PBEsol). Of the 34 that were measured at 0.3 eV or more, it gave 33 the right sign and 1 almost no shift, but it gave the smaller shift of Si–H in silicon the wrong sign. All are lines of O, C, Si, Ge or As, so no metal's line was checked, and none was measured at a lone defect in a bulk crystal. They are of the same bond at a surface, at an interface or in a film, where its strain, screening and charge differ. Our shift was too large in 13 of the 14 where our defect was charged (mostly O–H), and too small in 15 of the 22 where it was neutral. On 6 shifts between two forms of a guest, mostly in heavily doped or implanted samples, r²SCAN's mean miss was 2.55 eV (89%), with every sign right. Most of that miss is from two shifts in SiO₂ between forms of opposite charge, which it made about 2.5 times too large.", "known_error": "In our tests in r²SCAN, a cell about twice as large moved 35 shifts at 16 charged defects by a mean 0.02 eV (1.5% of their mean size) and at most 0.08, and 12 shifts at 6 neutral ones by a mean 0.04 eV (6%) and at most 0.15, at a deep defect in silicon. A cutoff of 600 eV with harder PAW files for the light elements moved 20 shifts by a mean 0.01 eV (0.7%). Like atoms' core levels in the perfect cells differ by up to 0.04 eV, and mostly by under 0.01, so a shift of under 0.1 eV means little. Searching 61 defects again, with three times the random moves, found a lower state at 7 of their 183 stable charges (4%).", "notes": ["In our tests on a few gas molecules, the frozen core of this PAW file for Si made Si 2p shifts about 10% larger than all-electron ΔSCF's in PySCF with bonds to F or Cl, and about 20% with bonds to O."], "lines": [{"line": "Si 2p", "atom": "Si1", "which": "the defect's own Si", "neighbours_in_r²SCAN": "3 O at 1.70 to 1.71 Å and 3 Y at 2.91 to 3.02 Å", "Bader_charge_in_r²SCAN_e": 1.84, "against": "the line of Si_Y(+1) in the same crystal", "shift_eV": {"r²SCAN": -1.71, "HSE06": -1.67, "PBEsol": -1.47}, "agreement_between_methods": "The three methods agree on the sign. They span 0.24 eV, or 15% of their mean size.", "parts_in_r²SCAN_eV": {"initial_state": -1.21, "screening": -0.5}, "alignment_and_images_included_in_r²SCAN_eV": -0.19, "reference_sites_in_r²SCAN": [{"neighbours": "4 O at 1.69 Å", "Bader_charge_e": 3.16}], "shift_in_r²SCAN_in_a_cell_of_320_sites_eV": -1.73}, {"line": "Zr 3d", "atom": "Zr2", "which": "the defect's own Zr", "neighbours_in_r²SCAN": "6 O at 2.04 to 2.25 Å", "Bader_charge_in_r²SCAN_e": 2.61, "against": "the line of Zr_Y(+1) in the same crystal", "note": "With the hole the lowest empty level lies only 0.08 eV in r²SCAN and 0.05 eV in PBEsol above the highest filled one, at this k-point. So some charge may have fallen towards that hole, or another final state may lie close by, and this shift is less sure.", "shift_eV": {"r²SCAN": -0.6, "HSE06": -0.62, "PBEsol": -0.57}, "agreement_between_methods": "The three methods agree on the sign. They span 0.05 eV, or 8% of their mean size.", "parts_in_r²SCAN_eV": {"initial_state": -0.61, "screening": 0.01}, "alignment_and_images_included_in_r²SCAN_eV": -0.24, "reference_sites_in_r²SCAN": [{"neighbours": "6 O at 2.11 to 2.21 Å", "Bader_charge_e": 2.61}], "shift_in_r²SCAN_in_a_cell_of_320_sites_eV": -0.6}, {"line": "O 1s", "atom": "O7", "which": "the O whose bonds the defect changes most, or one of several such, which is on or near a site of its own, 2.1 Å from the nearest part of the defect", "neighbours_in_r²SCAN": "1 Zr at 2.06 Å and 2 Y at 2.18 to 2.20 Å", "Bader_charge_in_r²SCAN_e": -1.38, "against": "the line of O in the perfect crystal", "shift_eV": {"r²SCAN": -0.34, "HSE06": -0.36, "PBEsol": -0.35}, "agreement_between_methods": "The three methods agree on the sign. They span 0.02 eV, or 6% of their mean size.", "parts_in_r²SCAN_eV": {"initial_state": -0.3, "screening": -0.04}, "alignment_and_images_included_in_r²SCAN_eV": 0.03, "reference_sites_in_r²SCAN": [{"neighbours": "4 Y at 2.25 to 2.33 Å", "Bader_charge_e": -1.47}], "shift_in_r²SCAN_in_a_cell_of_320_sites_eV": -0.35}], "structure_in_r²SCAN": {"shape": "One Si lies between the sites, with 3 O at 1.70 to 1.71 Å and 3 Y at 2.91 to 3.02 Å. One Zr lies on a 6-fold site of Y, with 6 O at 2.04 to 2.25 Å. A 6-fold site of Y is empty, 1.35 Å from the Si and 3.52 Å from the Zr. Those two atoms are 4.77 Å apart. The empty site of Y is of kind 2 of 2, which has 6 O at 2.25 to 2.33 Å in the perfect crystal. The site of Y that holds Zr is of kind 2 of 2, which has 6 O at 2.25 to 2.33 Å in the perfect crystal.", "largest_force_eV_per_Å": 0.03, "triplet_above_the_closed_shell_at_this_structure_and_k_point_eV": 2.75, "nearest_and_most_shifted_atoms": {"columns": "atom, x, y and z (Å from the defect's middle), Bader charge (e), and initial-state shift (eV; O 1s, Si 2p, Y 3d and Zr 3d) from its own site in the perfect crystal, or for one of the defect's own atoms from its reference", "rows": ["Si1 0.568 1.400 1.341 +1.84 -1.21", "Zr2 -0.487 -1.844 -1.990 +2.61 -0.61", "O3 0.960 1.852 -0.253 -1.59 +0.78", "O4 -1.077 1.804 1.539 -1.59 +0.75", "O5 1.181 -0.150 1.733 -1.59 +0.70", "O6 1.210 -1.070 -1.171 -1.39 -0.09", "O7 -1.834 -0.657 -0.976 -1.38 -0.30", "O8 -1.132 -3.228 -0.507 -1.43 +0.28", "O9 -1.153 -0.555 -3.594 -1.44 +0.26", "O10 1.088 -2.902 -3.173 -1.45 -0.05", "O11 -1.678 -3.290 -3.244 -1.45 +0.17", "O12 -1.600 -1.062 2.359 -1.42 -0.63", "Y13 2.574 3.431 0.786 +2.15 +0.00", "Y14 -0.315 3.419 3.306 +2.17 +0.08", "Y15 2.498 0.939 3.614 +2.16 +0.23", "O16 3.733 1.938 2.062 -1.46 -0.03", "Y17 2.439 -1.864 0.558 +2.22 +0.31", "Y18 0.256 3.411 -1.981 +2.21 +0.28"]}, "references": {"Si_Y(+1)": "One Si lies 0.36 Å from a 6-fold site of Y, with 4 O at 1.69 Å. The site of Y that holds Si is of kind 2 of 2, which has 6 O at 2.25 to 2.33 Å in the perfect crystal.", "Zr_Y(+1)": "One Zr lies on a 6-fold site of Y, with 6 O at 2.11 to 2.21 Å. The site of Y that holds Zr is of kind 2 of 2, which has 6 O at 2.25 to 2.33 Å in the perfect crystal."}, "primitive_cell_Å": ["5.3045 5.3045 5.3045", "5.3045 -5.3045 -5.3045", "-5.3045 5.3045 -5.3045"], "supercell_matrix": [[-1, 1, 0], [0, -1, 1], [1, 2, 1]], "nearest_image_Å": 15}, "run_times": ["r²SCAN relaxation in VASP, with core levels and a triplet's single point, 3 runs (160 atoms): 1,080 to 1,591 s each on 16 vCPUs (AMD EPYC, Intel Xeon).", "r²SCAN relaxation of the perfect cell in VASP, with core levels and Bader charges (160 atoms): 566 s on 16 vCPUs (AMD EPYC).", "r²SCAN single point in VASP, and its Bader charges in critic2, 4 runs (160 atoms): 445 to 779 s each on 16 vCPUs (AMD EPYC, Intel Xeon).", "r²SCAN single points without a core hole and with each, in VASP, from a semilocal warm-up, 4 runs (160 atoms): 598 to 3,321 s each on 16 vCPUs (AMD EPYC, Intel Xeon).", "HSE06 single point without a core hole, in VASP, from a semilocal warm-up, 4 runs (160 atoms): 3,100 to 4,170 s each on 16 vCPUs (AMD EPYC).", "HSE06 single point with a core hole, in VASP, from a semilocal warm-up, 6 runs (160 atoms): 2,647 to 4,455 s each on 16 vCPUs (AMD EPYC, Intel Xeon).", "PBEsol single points without a core hole and with each, in VASP, from a semilocal warm-up, 4 runs (160 atoms): 494 to 1,644 s each on 16 vCPUs (AMD EPYC).", "PBEsol single point without a core hole, in VASP, from a semilocal warm-up (160 atoms): 256 s on 16 vCPUs (AMD EPYC).", "r²SCAN relaxation in VASP, with core levels and a triplet's single point, 3 runs (320 atoms): 3,083 to 7,814 s each on 32 vCPUs (AMD EPYC, Intel Xeon).", "r²SCAN relaxation of the perfect cell in VASP, with core levels (320 atoms): 1,549 s on 32 vCPUs (AMD EPYC).", "r²SCAN single points without a core hole and with each, in VASP, from a semilocal warm-up, 4 runs (320 atoms): 1,814 to 9,013 s each on 32 vCPUs (AMD EPYC, Intel Xeon)."]}